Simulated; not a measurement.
{"formula": "Ti2Si", "space_group": "I4/mcm", "property": "electron–phonon coupling and superconductivity", "method": {"name": "Harmonic phonons and their coupling to the electrons by linear response in r²SCAN, without spin–orbit coupling, and then the isotropic Eliashberg equations, with an assumed μ* of 0.13, the conventional value (arXiv:cond-mat/9604124), which we take at the phonons' root mean square energy", "program": "dft", "known_error": "In our tests on 39 superconductors it gave 0.3 to 5.5 times the measured transition temperature, and typically 1.3 times, on 20 its λ was typically 1.5 times the value inferred from experiment, and a few metals that hardly superconduct, or don't, got transitions of up to 12 K."}, "notes": ["The mesh of phonons stands for a supercell 15 Å wide. The electrons' smearing of 0.4 eV, with which the phonons were calculated, can hide a weak charge-density wave. For the sums over the Fermi surface, the phonons and their coupling were interpolated onto a much denser mesh.", "A transition temperature of zero means that none was found down to 0.1 K."], "caution": "Some of these results are doubtful; see the notes after them.", "structure": {"cell": {"a": 6.134, "c": 4.919}, "sites": [["Ti", "8h", 0.1537, 0.6537, 0], ["Si", "4a", 0, 0, 0.25]], "relaxed_in": "r²SCAN", "starting_structure": "a calculated one, made by putting other elements into a structure from the Materials Project or the Crystallography Open Database and relaxing it with the learned potential PET-OMat"}, "values": {"electron_phonon_coupling_lambda": 0.23, "lambda_by_the_element_that_moves": {"Ti": 0.19, "Si": 0.04}, "three_lowest_branches_share_of_lambda_percent": 23, "most_strongly_coupled_share_of_the_zone_that_gives_half_of_lambda_percent": 18, "superconducting_temperature_K": 0.0, "superconducting_temperature_at_other_mu_star_K": {"0.10": 0, "0.16": 0}, "superconducting_temperature_anisotropic_K": 0.0, "sommerfeld_coefficient_with_phonon_enhancement_mJ_per_K2_per_mol_of_formula_units": 3.7, "states_of_both_spins_at_fermi_level_per_eV_per_atom": 0.42, "plasma_energy_eV": 3.1, "root_mean_square_fermi_speed_1e6_m_per_s": 0.37, "coupling_weighted_logarithmic_mean_phonon_energy_meV": 26, "coupling_weighted_root_mean_square_phonon_energy_meV": 28, "lambda_times_mean_square_phonon_energy_meV2": 190, "phonon_energy_below_which_half_of_lambda_lies_meV": 25, "highest_phonon_energy_meV": 56}, "ground_state": {"method": "r²SCAN", "program": "dft", "energy_above_hull_meV_per_atom": 0, "magnetic_order": "none"}, "notes_on_the_results": {"notes": ["With an eighth of the points on the mesh for the Fermi surface, λ comes out 4% lower. The full mesh's density of states is within 3% of the converged one. The phonons' own mesh wasn't refined. The phonons were calculated directly at none of the wavevectors that would double the primitive cell, so an instability there could be missed."]}, "run_times": {"this_property": ["r²SCAN single point, 2 runs (6 atoms): 3 s (96 k-points) and 10 s (10×10×10 k-mesh) on 4 vCPUs (AMD EPYC).", "r²SCAN relaxation (6 atoms, 8×8×8 k-mesh, 2 steps): 7 s on 4 vCPUs (Intel Xeon 6975P-C).", "r²SCAN DFPT electron–phonon coupling with its ground state, Boltzmann resistivity and Eliashberg equations (6 atoms, 6×6×6 k-mesh, 3×3×3 q-mesh, 18×18×18 fine k- and q-mesh): 39 min on 16 vCPUs (AMD EPYC).", "Together these used 11 vCPU-hours."]}}